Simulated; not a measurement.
{"title": "Electromigration barriers: the Si adatom on Ta2Si(101)", "crystal": {"formula": "Ta2Si", "structure": "CuAl2 type", "space group": "I4/mcm (140)", "r²SCAN conventional cell's edges in Å, and its angles": [6.166, 6.166, 5.051, 90.0, 90.0, 90.0]}, "face": "An ideal cut, bare and relaxed, with no search for a reconstruction or segregation. It has Si and Ta outermost. Of this plane's 3 ideal cuts it's the lowest in r²SCAN, at the exact composition. Those cuts are all between whole layers. A face with only part of its top layer wasn't among them, and can be lower.", "method": "Plane-wave PAW DFT, in a periodic slab of 60 atoms, 8.3 Å thick, with its lowest layers held, about 15 Å of vacuum and a dipole correction, at the perfect crystal's lattice at 0 K, with no spin–orbit coupling or zero-point energy. The learned potential PET-MAD proposed the starting structures, and gives none of the values. Structures and vibrations are r²SCAN's, without spin, with 0.25 eV of Gaussian smearing and k-points about 0.25 Å⁻¹ apart. Energies are single points on an interpolated mesh that is twice as fine, extrapolated from 0.15 eV of smearing to none, each with a search for lower electronic and magnetic states at 0.31 Å⁻¹. PBEsol and RPBE take those structures, scaled to their own volumes of the crystal. The smooth cutoff's middle is 360 eV in r²SCAN and 360 eV in the others. The vibrations of the saddle of hop 1 and the saddle of hop 3 were run separately, in 8 minutes on an H100, and aren't among its listed runs.", "lab_check": "This method missed its lab check. The main method differed from 11 measured barriers of a metal's own adatom, on faces of Al, Cu, Ir, Rh and W, by 22% on average (9 too high), and gave no value for 1 more. Our limit for passing is 20%. Vacancies, formation energies and compounds' faces are unchecked.", "our_tests": "In r²SCAN, on pure metals, larger slabs moved 47 defects' easiest barriers on average by 5% of their mean size (0.29 eV at most, and 8 by over 10%), their formation energies by 10% (0.22 eV, and 22), and 39 activation energies by 4% (0.28 eV, and 7). Denser k-points moved barriers and activation energies by under 1% on average, and δD's prefactor by up to twofold. Compounds' faces weren't tested so. A search can miss a lower form or route. ", "about": "As this defect travels it carries 1 Si atom with it. A migration barrier is the highest saddle of the lowest route found on which the defect advances without end, over the lowest form that has the same atoms, which needn't lie on that route. How much it carries depends on its number too, so the activation energy adds its formation energy, with atoms taken from or given to the bulk. That is an effective energy at 300 °C, with the chemical potentials that the bulk's single defects set at the exact composition. δD is its number per area in equilibrium, with its vibrations' entropy, times its diffusion coefficient and an atom's volume, on a terrace with no steps or thermal expansion. Neither δD nor the activation energy is given where it forms for under 0.15 eV in this slab, since a face with so cheap a defect wouldn't stay as it was cut. Rates are from classical harmonic transition-state theory, with the forms in equilibrium with each other, and are poor for barriers under about 0.15 eV. All methods use r²SCAN's vibrations of all the free atoms, in which any mode under 0.6 THz counts as that, but for a saddle's unstable one. Diffusion is that of a walk on the listed hops. A hop with no prefactor of its own takes that of r²SCAN's limiting one, and a form with no vibrations of its own takes the entropy of r²SCAN's lowest. The walk's count of parallel paths can be threefold off. The temperatures stand for a working chip, an accelerated test and the hottest step in making its wiring, at zero pressure. The current's force isn't calculated here. Lengths are in Å, volumes in Å³, charges in e and moments in μB. Bader charges are rough, and are left out where the program found their basins unstable.", "search": {"about": "The potential tried the extra atom's hops, alone and in exchange with a neighbour. The defect could have at most two further misplaced atoms or empty sites, within about 5 Å, and no deeper than 1.6 Å. That width left out its displaced neighbours. A second search, from another seed, went on from the first. It sought no saddle over 7 eV. r²SCAN screened the likely hops by single points, and refined the lowest routes by climbing-image elastic bands.", "on the potential": {"forms": 7, "elastic bands": 47}, "in r²SCAN": {"single points": 9, "relaxations": 2, "elastic bands": 3}}, "supercell": [[10.0775, 0.0, 0.0], [2.532, 9.7542, 0.0], [0.0, 0.0, 23.0]], "top layers of the clean face, in r²SCAN": {"Si": {"mean Bader charge": -1.14}, "Ta": {"mean Bader charge": 0.51}}, "forms, with energies over each method's lowest": [{"form": 1, "energy, eV": {"r²SCAN": 0.0, "PBEsol": 0.0, "RPBE": 0.0}, "in r²SCAN": {"parts": [{"part": "Si adatom", "height over the top": 0.75, "straight beneath": "Ta, 2.6 down", "neighbours": {"Si": "1 at 2.38", "Ta": "1 at 2.57, 2 at 2.66, 1 at 2.71, 1 at 2.93"}, "Bader charge": -0.86}], "structure": {"elements, in order": "Si8Ta16Si13Ta24", "positions": [[0.6078, 0.4702, 6.8378], [1.8738, 1.4495, 8.7916], [1.8738, 5.3473, 6.8378], [3.1398, 6.3266, 8.7916], [5.6465, 0.4702, 6.8378], [6.9125, 1.4495, 8.7916], [6.9125, 5.3473, 6.8378], [8.1785, 6.3266, 8.7916], [1.8931, 2.7394, 6.5], [4.3931, 4.6733, 7.1756], [4.3931, 2.1234, 8.4538], [1.8545, 4.0574, 9.1294], [3.1591, 7.6165, 6.5], [5.6591, 9.5504, 7.1756], [5.6591, 7.0005, 8.4538], [3.1205, 8.9345, 9.1294], [6.9318, 2.7394, 6.5], [9.4318, 4.6733, 7.1756], [9.4318, 2.1234, 8.4538], [6.8932, 4.0574, 9.1294], [8.1978, 7.6165, 6.5], [10.6978, 9.5504, 7.1756], [10.6978, 7.0005, 8.4538], [8.1592, 8.9345, 9.1294], [3.1419, 2.4323, 10.7229], [4.4207, 3.3998, 12.6936], [5.6083, 4.4014, 14.8165], [4.3908, 7.2982, 10.7563], [5.6851, 8.261, 12.6882], [6.9062, 9.1699, 14.9204], [8.1719, 2.4167, 10.765], [9.4735, 3.3879, 12.6967], [10.6554, 4.3792, 14.8007], [9.4254, 7.3049, 10.7587], [10.728, 8.2974, 12.6737], [11.9091, 9.2488, 14.8017], [2.9664, 1.2187, 15.5792], [4.4381, 4.6972, 10.3996], [0.6191, 1.7345, 11.0773], [1.8906, 4.0546, 12.3741], [3.0979, 1.0936, 12.9354], [0.6946, 1.7406, 14.2947], [3.0575, 3.6805, 14.8484], [5.7052, 9.547, 10.3655], [1.8668, 6.6047, 11.0898], [3.1522, 8.9762, 12.3746], [4.3351, 6.0162, 13.0846], [1.8925, 6.6418, 14.223], [4.3318, 8.6462, 14.8107], [9.4724, 4.685, 10.3968], [5.652, 1.7384, 11.0704], [6.922, 4.0712, 12.3822], [8.0921, 1.1531, 13.1206], [5.562, 1.7526, 14.3251], [8.0529, 3.6264, 14.7739], [10.7391, 9.5634, 10.3931], [6.9098, 6.6057, 11.0798], [8.1728, 8.9779, 12.3881], [9.4014, 6.0092, 13.0799], [6.9501, 6.6277, 14.2371], [9.3539, 8.5419, 14.7587]]}}}, {"form": 2, "energy, eV": {"r²SCAN": 1.9, "PBEsol": 1.9, "RPBE": 1.7}, "in r²SCAN": {"parts": [{"part": "Si adatom", "height over the top": 1.6, "straight beneath": "no atom", "neighbours": {"Si": "1 at 2.29", "Ta": "1 at 2.58, 1 at 2.82, 1 at 3.06"}}]}}], "hops, with energies likewise": [{"hop": 1, "from form": 1, "to form": 2, "moves": ["Si goes 3.09 Å"], "saddle, eV": {"r²SCAN": 2.23, "PBEsol": 2.16, "RPBE": 1.97}, "r²SCAN Vineyard prefactor from form 1, THz": 46.0}, {"hop": 2, "from form": 1, "to form": 2, "moves": ["Si goes 2.23 Å, from off the sites to Si's site", "Si goes 1.94 Å, from Si's site to off the sites"], "saddle, eV": {"r²SCAN": 2.32, "PBEsol": 2.24, "RPBE": 2.05}, "r²SCAN Vineyard prefactor from form 1, THz": 84.0}, {"hop": 3, "from form": 2, "to form": 1, "moves": ["Si goes 3.4 Å"], "saddle, eV": {"r²SCAN": 2.34, "PBEsol": 2.22, "RPBE": 2.07}, "r²SCAN Vineyard prefactor from form 1, THz": 55.0}], "directions": {"along [-1-11]": {"note": "In r²SCAN the lowest routes run no nearer than 52° to this direction, and count by their component. To go straight that way takes a higher hop.", "the hops in one period of r²SCAN's route, each in some orientation and sense": [2, 1], "limiting hop": {"r²SCAN": 2, "PBEsol": 3, "RPBE": 2}, "migration barrier, eV": {"r²SCAN": 2.32, "PBEsol": 2.22, "RPBE": 2.05, "spread": "0.26 eV, or 12% of their mean size"}, "rates": {"r²SCAN unstable mode, i THz": 2.4, "r²SCAN Vineyard prefactor from form 1, in the fixed cell, THz": 84.0, "prefactor in a method with another limiting hop or lowest form, from r²SCAN's vibrations of those, as used, THz": {"PBEsol": 55.0}, "log10 of the passages over one such saddle each way, per second, over the number of defects in the lowest form": {"100 °C": {"r²SCAN": -17.4, "PBEsol": -16.3, "RPBE": -13.8, "spread": 3.6}, "300 °C": {"r²SCAN": -6.4, "PBEsol": -5.8, "RPBE": -4.1, "spread": 2.3}, "400 °C": {"r²SCAN": -3.4, "PBEsol": -2.9, "RPBE": -1.5, "spread": 1.9}}}, "log10 of the defect's own diffusion coefficient at 300 °C, in cm²/s": {"r²SCAN": -21.4, "PBEsol": -20.6, "RPBE": -19.0}, "limiting saddle, in r²SCAN": {"moving atoms": [{"element": "Si", "off the straight line": 0.35, "neighbours": {"Si": "1 at 2.29", "Ta": "1 at 2.50, 1 at 2.63, 1 at 2.68, 1 at 2.92, 1 at 3.05"}, "Bader charge": -0.91}, {"element": "Si", "off the straight line": 0.19, "neighbours": {"Si": "1 at 2.29", "Ta": "1 at 2.54, 1 at 2.72, 1 at 2.74"}, "Bader charge": -0.6}], "structure": {"elements, in order": "Si8Ta16Si13Ta24", "positions": [[0.6078, 0.4702, 6.8378], [1.8738, 1.4495, 8.7916], [1.8738, 5.3473, 6.8378], [3.1398, 6.3266, 8.7916], [5.6465, 0.4702, 6.8378], [6.9125, 1.4495, 8.7916], [6.9125, 5.3473, 6.8378], [8.1785, 6.3266, 8.7916], [1.8931, 2.7394, 6.5], [4.3931, 4.6733, 7.1756], [4.3931, 2.1234, 8.4538], [1.8545, 4.0574, 9.1294], [3.1591, 7.6165, 6.5], [5.6591, 9.5504, 7.1756], [5.6591, 7.0005, 8.4538], [3.1205, 8.9345, 9.1294], [6.9318, 2.7394, 6.5], [9.4318, 4.6733, 7.1756], [9.4318, 2.1234, 8.4538], [6.8932, 4.0574, 9.1294], [8.1978, 7.6165, 6.5], [10.6978, 9.5504, 7.1756], [10.6978, 7.0005, 8.4538], [8.1592, 8.9345, 9.1294], [3.1306, 2.4455, 10.7175], [4.4109, 3.419, 12.651], [5.5562, 4.4219, 14.7771], [4.3932, 7.3144, 10.7443], [5.6843, 8.2742, 12.6731], [6.7548, 8.1071, 16.2331], [8.1726, 2.4122, 10.7583], [9.4764, 3.3866, 12.6938], [10.7332, 4.3128, 14.8685], [9.429, 7.29, 10.7823], [10.6729, 8.2695, 12.8088], [11.9213, 9.198, 14.8461], [4.0185, 0.4271, 15.2819], [4.439, 4.704, 10.3876], [0.6188, 1.7198, 11.0816], [1.8895, 4.0759, 12.4061], [3.0467, 1.1288, 12.9435], [0.6637, 1.72, 14.24], [3.0794, 3.2884, 14.8116], [5.7006, 9.5659, 10.3688], [1.8706, 6.6137, 11.0914], [3.1056, 8.9216, 12.3881], [4.3181, 6.0262, 13.0311], [1.9151, 6.5806, 14.2482], [4.4567, 8.5574, 14.8519], [9.4809, 4.6791, 10.3958], [5.6367, 1.7438, 11.0669], [6.927, 4.0963, 12.347], [8.1617, 1.1276, 13.0954], [5.7394, 1.8554, 14.1638], [8.0612, 3.7517, 14.7604], [10.7469, 9.5404, 10.4365], [6.9076, 6.6092, 11.0681], [8.1793, 8.9689, 12.3791], [9.4344, 5.9682, 13.1196], [6.9252, 6.5874, 14.2001], [9.052, 8.7273, 14.8793]]}}}, "across [-1-11]": {"note": "In r²SCAN the lowest routes run no nearer than 38° to this direction, and count by their component. To go straight that way takes a higher hop.", "the hops in one period of r²SCAN's route, each in some orientation and sense": [2, 1], "limiting hop": {"r²SCAN": 2, "PBEsol": 3, "RPBE": 2}, "energies and rates": "the same as along [-1-11]", "log10 of the defect's own diffusion coefficient at 300 °C, in cm²/s": {"r²SCAN": -21.1, "PBEsol": -20.4, "RPBE": -18.8}}}, "for reference, copper's adatom on (111), calculated alike": {"migration barrier, eV": {"r²SCAN": 0.05, "PBEsol": 0.05, "RPBE": 0.05}, "activation energy, with its formation, eV": {"r²SCAN": 0.94, "PBEsol": 0.99, "RPBE": 0.75}}, "doubts": ["In r²SCAN the Ta vacancy on (101) forms for under 0.15 eV, so in equilibrium this face wouldn't stay as it was cut.", "Some of these results are doubtful; see the notes after them."], "notes_on_the_results": {"doubts": ["In r²SCAN the Si adatom on (101) forms for under 0.15 eV, so in equilibrium this face wouldn't stay as it was cut."]}, "run_times": ["r²SCAN relaxation of the crystal, and its stresses in each functional, in the DFT code (6 atoms): 77 s on 16 vCPUs (AMD EPYC).", "r²SCAN relaxation of the clean face in the DFT code (15 atoms): 97 s on 16 vCPUs (Intel Xeon).", "r²SCAN relaxation (60 atoms): 10 s on one H100.", "r²SCAN single point, with a search for lower electronic states, in the DFT code, 6 runs (60 to 61 atoms): 27 to 38 s each on one H100.", "PBEsol single point, with a search for lower electronic states, in the DFT code (60 atoms): 253 s on 16 vCPUs (Intel Xeon).", "RPBE single point, with a search for lower electronic states, in the DFT code (60 atoms): 549 s on 16 vCPUs (Intel Xeon).", "r²SCAN vibrations in the DFT code (60 atoms): 3,027 s on 16 vCPUs (AMD EPYC).", "search for forms and paths on a learned potential, 2 runs (61 atoms): 275 to 323 s each on 16 vCPUs (AMD EPYC).", "r²SCAN single points on proposed structures in the DFT code, 2 runs (61 atoms): 138 to 216 s each on 16 vCPUs (AMD EPYC, Intel Xeon).", "r²SCAN relaxation, 2 runs (61 atoms): 86 to 101 s each on 16 vCPUs (AMD EPYC, Intel Xeon).", "r²SCAN climbing-image elastic band in the DFT code, 3 runs (61 atoms): 24 to 25 s each on one H100.", "PBEsol single point, with a search for lower electronic states, in the DFT code, 5 runs (61 atoms): 14 to 27 s each on one H100.", "RPBE single point, with a search for lower electronic states, in the DFT code, 5 runs (61 atoms): 16 to 22 s each on one H100.", "r²SCAN vibrations, for some of the atoms, in the DFT code, 6 runs (61 atoms): 73 to 85 s each on one H100."]}